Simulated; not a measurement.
{"formula": "Fr3InS3", "space_group": "C2/m", "property": "electric field gradients and quadrupole couplings", "method": {"name": "r²SCAN+rVV10", "program": "dft", "known_error": "In our tests on 74 crystals, 83 quadrupole couplings of various elements lay typically 10% from the measured ones, and within 25% four times in five, though small ones can be far off."}, "notes": ["The gradients are for atoms at rest. Vzz is the tensor's principal value of largest size. A coupling is the size of eQVzz/h, for the isotope's tabulated quadrupole moment Q (Stone, IAEA, INDC(NDS)-0833, 2021). A site's number counts its element's sites in the structure's order.", "Spin–orbit coupling is left out, which can move the gradients at and beside In. In our tests it moved some heavy elements' by next to nothing, and Bi's in Bi₂Se₃ by over half.", "We haven't compared a gradient at Fr1, Fr2 and Fr3 with measurement, so the known error doesn't cover it.", "The remaining notes are on the crystal's structure and ground state.", "Rough estimates, from structures that learned potentials relaxed, put some other structures of this formula higher, and DFT didn't calculate them.", "Nearly all the compounds of Fr from which the hull is built are copies of like elements' compounds, so a missing competing phase is likelier than usual.", "The gap in r²SCAN+rVV10 is typically 20 to 30% too narrow, by our tests."], "structure": {"cell": {"a": 9.426, "b": 13.787, "c": 8.507, "beta": 104.45}, "sites": [["Fr", "4g", 0, 0.1731, 0], ["Fr", "4h", 0, 0.2615, 0.5], ["Fr", "4i", 0.3838, 0, 0.1519], ["In", "4i", 0.166, 0, 0.6531], ["S", "4i", 0.104, 0, 0.3461], ["S", "8j", 0.2092, 0.3551, 0.2193]], "relaxed_in": "r²SCAN+rVV10", "starting_structure": "a guess, made by putting other elements into another crystal's structure, with its cell estimated from like compounds, by learned potentials and a fit to DFT's volumes"}, "values": {"sites": {"Fr1": {"Vzz_1e21_V_per_m2": -9.17, "asymmetry": 0.39}, "Fr2": {"Vzz_1e21_V_per_m2": 15.6, "asymmetry": 0.78}, "Fr3": {"Vzz_1e21_V_per_m2": -14.0, "asymmetry": 0.03}, "In": {"Vzz_1e21_V_per_m2": 10.9, "asymmetry": 0.44, "Vzz_axis": "at 89° to its shortest bond (to S)", "isotope": "115In", "quadrupole_coupling_size_MHz": 203, "highest_NQR_line_MHz": 33.2}, "S1": {"Vzz_1e21_V_per_m2": -7.9, "asymmetry": 0.74, "isotope": "33S", "quadrupole_coupling_size_MHz": 13.3, "highest_NQR_line_MHz": 7.21}, "S2": {"Vzz_1e21_V_per_m2": 10.4, "asymmetry": 0.15, "isotope": "33S", "quadrupole_coupling_size_MHz": 17.5, "highest_NQR_line_MHz": 8.79}}}, "ground_state": {"method": "r²SCAN+rVV10", "program": "dft", "energy_above_hull_meV_per_atom": 0, "magnetic_order": "none"}, "notes_on_the_results": {"notes": ["By Löwdin's projections, In's p orbital along the axis of Vzz holds 0.54 electrons, and the two across it 0.57 each on average. These counts move charge from anions to cations, so they compare only between sites with like neighbours, and to about 0.03 electron. In our tests an imbalance of under 0.2 electron followed the gradient poorly."]}, "run_times": {"this_property": ["r²SCAN+rVV10 single point with electric field gradients (14 atoms, 84 k-points): 14 s on 16 vCPUs (Intel Xeon).", "r²SCAN+rVV10 single point (14 atoms, 84 k-points): 33 s on 16 vCPUs (Intel Xeon).", "Together these used 13 vCPU-minutes."]}}